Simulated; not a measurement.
{"formula": "VO(PO4)", "space_group": "C2/c", "property": "effective masses", "method": {"name": "r²SCAN without spin–orbit coupling or phonons, as the bare bands' conductivity masses, averaged over each edge's carriers at 300 K", "program": "The DFT code and BoltzTraP2 26.3.1", "known_error": "We have no test on bands as narrow as its holes', whose masses depend strongly on the functional, and whose real carriers often hop as small polarons, while in our tests the electrons' masses of 12 semiconductors were 8% off HSE06's."}, "notes": ["A carrier's mass is the harmonic mean over directions.", "The distance to the next band is the least at one k-point, among the states within 0.1 eV of the edge.", "Coordinates of k are in the reciprocal axes of the conventional cell.", "The remaining notes are on the crystal's structure and ground state.", "The gap in r²SCAN is typically 20 to 30% too narrow, by our tests."], "structure": {"cell": {"a": 7.15, "b": 7.192, "c": 6.976, "beta": 118.98}, "sites": [["V", "4a", 0, 0, 0], ["P", "4e", 0, 0.376, 0.25], ["O", "4e", 0, 0.9404, 0.25], ["O", "8f", -0.0004, 0.2517, 0.0697], ["O", "8f", 0.1964, 0.5009, 0.3483]], "relaxed_in": "r²SCAN", "starting_structure": "a calculated one from the Materials Project"}, "values": {"electron_mass_mₑ": 1.2, "electron_masses_by_direction_mₑ": {"at 5° from c": 0.63, "at 5° from the normal to the bc plane": 1.5, "along b": 5.7}, "electron_density_of_states_mass_mₑ": 2.4, "effective_density_of_conduction_states_at_300_K_per_cm3": 9.3e+19, "conduction_bottom_at": "zone-boundary point k = (0.5, 0.5, 0)", "distance_to_the_next_conduction_band_eV": 0.18, "hole_mass_mₑ": 3.2, "hole_masses_by_direction_mₑ": {"normal to the bc plane": 1.4, "along c": 5.3, "along b": 19}, "hole_density_of_states_mass_mₑ": 9.0, "effective_density_of_valence_states_at_300_K_per_cm3": 6.8e+20, "valence_top_at": "near k = (0.36, 0, 0.25)", "distance_to_the_next_valence_band_eV": 0.18}, "ground_state": {"method": "r²SCAN", "program": "dft", "energy_above_hull_meV_per_atom": 74, "magnetic_order": "none"}, "notes_on_the_results": {"notes": ["The remaining notes are on the crystal's structure and ground state.", "The crystal lies 74 meV per atom above another structure of this formula, a measured one (COD 1526138) in space group Pnma."]}, "run_times": {"this_property": ["r²SCAN single point with band energies, 5 runs (14 atoms, 64 k-points): from 6 s (bands at 106 k-points) to 13 s (bands at 320 k-points) on 16 vCPUs (AMD EPYC), summing to 52 s.", "r²SCAN single point with band energies (14 atoms, 64 k-points, bands at 1 k-point): 5 s on 4 vCPUs (AMD EPYC).", "BoltzTraP2, band interpolation and Boltzmann transport (14 atoms, 7 bands, 622 irreducible k-points): 13 s on 4 vCPUs (AMD EPYC).", "Together these used 15 vCPU-minutes."]}}